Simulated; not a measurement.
{"formula": "Mg2SiO4", "space_group": "P-3m1", "property": "Seebeck coefficient against doping and temperature", "of": {"carriers": "electrons"}, "method": {"name": "Boltzmann equation at a constant relaxation time, on HSE06's bands with spin–orbit coupling, as our own script fitted them to its levels and r²SCAN's", "program": "The DFT code and BoltzTraP2 26.3.1"}, "notes": ["BoltzTraP2 interpolated the bands from 72 k-points that symmetry leaves distinct, and misses further points near the edges by about 1 meV.", "Each mass is that of one parabolic band with as many electrons and the same conductivity or Seebeck coefficient.", "The values without an axis are for grains of all orientations side by side.", "While one sign of carrier conducts, the coefficient depends on how the relaxation time changes with energy, and not on its length. The second set of values has scattering in proportion to the density of states, which in doped crystals missed measurements by more, nearly always falling short, and sometimes had the wrong sign.", "The highest power factor is sought among the dopings of 10¹⁷ to 10²¹ per cm³ that give the coefficient the carriers' own sign, and leave the Fermi level within 0.5 eV of the gap.", "Doping only moves the Fermi level in the static crystal's bands, which is crude at 10²¹ per cm³. Phonon drag and polarons are left out, and whether the crystal can be so doped or so heated isn't calculated.", "The remaining notes are on the crystal's structure and ground state.", "A real form can lie above another if it is made at high pressure or temperature. DFT can also misrank two forms, as r²SCAN puts rutile above anatase, and hcp Co above bcc.", "The gap in r²SCAN is typically 20 to 30% too narrow, by our tests."], "caution": "Some of these results are doubtful; see the notes after them.", "structure": {"cell": {"a": 5.939, "c": 4.777}, "sites": [["Mg", "1a", 0, 0, 0], ["Mg", "3f", 0.5, 0, 0.5], ["Si", "2d", "1/3", "2/3", 0.073], ["O", "2d", "1/3", "2/3", 0.735], ["O", "6i", 0.1884, 0.8116, 0.2232]], "relaxed_in": "r²SCAN", "starting_structure": "a calculated one from the Materials Project"}, "values": {"net_doping_per_cm3": [1e+18, 1e+19, 1e+20, 1e+21], "seebeck_coefficient_microvolt_per_K": {"300 K": [-380, -192, -58, null], "600 K": [-470, -276, -108, null], "900 K": [-524, -328, -148, null]}, "seebeck_coefficient_with_scattering_by_density_of_states_microvolt_per_K": {"300 K": [-332, -151, -36, null], "600 K": [-422, -230, -74, null], "900 K": [-475, -280, -108, null]}, "seebeck_coefficient_by_axis_microvolt_per_K": {"a": {"300 K": [-381, -192, -58, null], "600 K": [-470, -276, -108, null], "900 K": [-524, -327, -148, null]}, "c": {"300 K": [-380, -192, -58, null], "600 K": [-470, -276, -108, null], "900 K": [-524, -328, -148, null]}}, "conductivity_over_relaxation_time_1e18_per_ohm_m_s": {"300 K": [0.067, 0.67, 6.4, null], "600 K": [0.065, 0.65, 6.3, null], "900 K": [0.064, 0.64, 6.2, null]}, "conductivity_over_relaxation_time_by_axis_1e18_per_ohm_m_s": {"a": {"300 K": [0.067, 0.66, 6.4, null], "600 K": [0.065, 0.65, 6.3, null], "900 K": [0.064, 0.64, 6.2, null]}, "c": {"300 K": [0.067, 0.67, 6.4, null], "600 K": [0.066, 0.66, 6.4, null], "900 K": [0.064, 0.64, 6.3, null]}}, "fermi_level_above_the_conduction_band_bottom_eV": {"300 K": [-0.05, 0.02, 0.18, null], "600 K": [-0.15, -0.02, 0.17, null], "900 K": [-0.28, -0.09, 0.15, null]}, "conductivity_mass_in_electron_masses": {"300 K": [0.42, 0.42, 0.44, null], "600 K": [0.43, 0.43, 0.45, null], "900 K": [0.44, 0.44, 0.45, null]}, "seebeck_mass_in_electron_masses": {"300 K": [0.41, 0.42, 0.42, null], "600 K": [0.42, 0.42, 0.43, null], "900 K": [0.42, 0.42, 0.43, null]}, "highest_power_factor_over_relaxation_time_1e10_W_per_m_K2_s": {"300 K": 2.7, "600 K": 7.5, "900 K": 14}, "doping_at_that_power_factor_per_cm3": {"300 K": 2e+19, "600 K": 7e+19, "900 K": 1e+20}, "seebeck_coefficient_at_that_power_factor_microvolt_per_K": {"300 K": -130, "600 K": -131, "900 K": -130}, "gap_of_these_bands_eV": 6.67}, "ground_state": {"method": "r²SCAN", "program": "dft", "energy_above_hull_meV_per_atom": 66, "magnetic_order": "none"}, "notes_on_the_results": {"notes": ["The bands are r²SCAN's, corrected by a fit to HSE06's own levels at 41 k-points. Near the edges the fit misses a point that is left out of it by about 1 meV, on average.", "The bands have a gap of 6.67 eV, against a gap of 5.62 eV in r²SCAN with spin–orbit coupling.", "Within 0.3 eV of their bottom, the conduction bands have minima at Γ (one valley).", "A null Seebeck coefficient at one doping is where the Fermi level would lie over 0.5 eV beyond the gap, which wasn't calculated.", "The remaining notes are on the crystal's structure and ground state.", "The crystal lies 66 meV per atom above another structure of this formula, a measured one (COD 9014297) in space group Pnma."], "on_the_method": {"known_error": "In our only tests with gaps over 1 eV in r²SCAN, on three oxides and TiCoSb, whose gaps reach 2.2 eV, it fell short of all 14 measured coefficients, typically by a third."}}, "run_times": {"this_property": ["r²SCAN+SOC single point with band energies, 4 runs (14 atoms, 80 k-points): from 7 s (bands at 6 k-points) to 13 s (bands at 51 k-points) on 16 vCPUs (AMD EPYC), summing to 40 s.", "Gaussian-process model of a hybrid's correction to the bands, 3 runs: 2 s each on 4 vCPUs (AMD EPYC), summing to 6 s.", "HSE06+SOC single point with band energies, 2 runs (14 atoms, 36 k-points, light settings): 62 s (bands at 13 k-points) and 76 s (bands at 18 k-points) on 16 vCPUs (AMD EPYC).", "BoltzTraP2, band interpolation and Boltzmann transport (14 atoms, 9 bands, 72 irreducible k-points): 6 s on 4 vCPUs (AMD EPYC).", "BoltzTraP2, band interpolation and search for valleys (14 atoms, 9 bands, 72 irreducible k-points): 3 s on 4 vCPUs (AMD EPYC).", "Together these used 48 vCPU-minutes."]}}